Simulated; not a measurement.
{"formula": "SrCuO2", "space_group": "Cmcm", "property": "band gap", "method": {"name": "HSE06, without phonons or spin–orbit coupling", "program": "dft", "known_error": "In our tests on nine magnetic oxides of copper, HSE06's gap was always wider than the measured one, by 1.4 eV on average."}, "notes": ["Whether the gap is direct is judged in the zone of the magnetic cell, which is twice as large as the crystal's primitive cell and folds its bands.", "Excitations within a partly filled d shell can absorb light far below this gap.", "The remaining notes are on the crystal's structure and ground state.", "r²SCAN can choose the wrong magnetic order, or give one to a crystal that really has none."], "structure": {"cell": {"a": 3.591, "b": 16.222, "c": 3.913}, "sites": [["Sr", "4c", 0, 0.168, 0.25], ["Cu", "4c", 0, 0.4384, 0.25], ["O", "4c", 0, 0.321, 0.25], ["O", "4c", 0, 0.5553, 0.25]], "relaxed_in": "r²SCAN", "starting_structure": "a calculated one from the Materials Project"}, "values": {"band_gap_eV": 3.31, "gap_type": "indirect", "least_direct_gap_eV": 3.49, "sizes_of_the_largest_moments_within_atomic_spheres_μB": {"Cu": 0.66}}, "measured": ["The measured optical gap is about 1.42 eV, for light polarised along the Cu–O chains, at 300 K, by optical absorption and photoreflectance, on a single crystal, taken here to be of the form with space group Cmcm (Popović et al., arXiv:cond-mat/0101302, 2001).", "A measured optical gap includes the effect of vibrations, which usually narrow it, by as much as 1 eV in the widest gaps. The exciton's binding lowers it too, and only some calculations include that. It can lie above a calculated one where the gap is indirect or forbidden, or where it is read from a Tauc plot, which depends on the kind of transition that is assumed.", "Measured: band gap 1.42 eV (single crystal, 300 K, polarized absorption)."], "ground_state": {"method": "r²SCAN", "program": "dft", "energy_above_hull_meV_per_atom": 0, "band_gap_eV": 1.12, "magnetic_order": "antiferromagnetic"}, "run_times": {"this_property": ["HSE06 single point with band energies (16 atoms, 36 k-points, bands at 7 k-points, spin-polarised): 3.3 min on 16 vCPUs (AMD EPYC)."]}}